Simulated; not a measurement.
{"formula": "CuCoF5", "space_group": "C2/c", "property": "band gap", "method": {"name": "HSE06, without phonons or spin–orbit coupling", "program": "dft", "known_error": "In our tests on 44 magnetic insulators of 3d metals, HSE06 missed the measured gap, mostly an edge of absorption, by 0.7 eV on average, and was usually too wide."}, "notes": ["HSE06's band edges were sought on its k-mesh, at points where the ground state's bands lie at or near their edges, and where its own levels pointed to a narrower gap. So a place that symmetry doesn't fix is usually taken from those bands, and is only rough.", "Excitations within a partly filled d shell can absorb light far below this gap.", "Coordinates of k are in the reciprocal axes of the conventional cell.", "The remaining notes are on the crystal's structure and ground state.", "r²SCAN+U can choose the wrong magnetic order, or give one to a crystal that really has none."], "structure": {"cell": {"a": 6.923, "b": 7.35, "c": 7.488, "beta": 113.04}, "sites": [["Cu", "4a", 0, 0, 0], ["Co", "4b", 0, 0.5, 0], ["F", "4e", 0, 0.4501, 0.25], ["F", "8f", 0.0264, 0.2516, 0.9691], ["F", "8f", 0.1964, 0.0324, 0.3855]], "relaxed_in": "r²SCAN+U (U = 2.3 eV on Co)", "starting_structure": "a guess, made by putting other elements into another crystal's structure, and relaxing or resizing it with learned potentials"}, "values": {"band_gap_eV": 3.76, "gap_type": "indirect, but nearly direct", "valence_top_at": "near k = (0.05, 0.46, −0.01)", "conduction_bottom_at": "zone-boundary point k = (0.5, 0.5, −0.5)", "least_direct_gap_eV": 3.79, "least_direct_gap_at": "near k = (0, 0.42, 0)", "sizes_of_the_largest_moments_within_atomic_spheres_μB": {"Co": 3.18, "Cu": 0.8}}, "ground_state": {"method": "r²SCAN+U", "program": "dft", "energy_above_hull_meV_per_atom": 16, "band_gap_eV": 1.59, "magnetic_order": "antiferromagnetic"}, "run_times": {"this_property": ["HSE06 single point with band energies (14 atoms, 45 k-points, bands at 7 k-points, spin-polarised): 62 s on 16 vCPUs (AMD EPYC)."]}}